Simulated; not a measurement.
{"formula": "YbPtIn2", "space_group": "Cmcm", "property": "plasma frequency and Fermi velocity", "method": {"name": "r²SCAN", "program": "The DFT code and BoltzTraP2 26.3.1", "known_error": "In our tests on 28 metals, its plasma frequencies missed the measured ones by 13% in the median and were mostly too high, most of all in the magnets Fe and FeSn, at 1.7 and 2.6 times the measured."}, "notes": ["BoltzTraP2 interpolated the bands from 3770 irreducible k-points. The sums over the Fermi surface are at 300 K, without spin–orbit coupling. The plasma frequency is Drude's, unscreened. All electrons are taken to have one mean free path λ, which isn't calculated. Correlations that make electrons heavier are left out.", "The remaining notes are on the crystal's structure and ground state.", "r²SCAN binds trivalent Yb too weakly, by about 0.6 eV for each Yb atom beyond its usual error, and divalent YbCl₂ by 0.4, in our tests against measurement. It also puts Yb's filled 4f levels too high, which narrows the gap of a compound of divalent Yb or closes it."], "caution": "The crystal's structure or ground state is in some doubt; see the notes after the results.", "structure": {"cell": {"a": 4.386, "b": 10.348, "c": 7.849}, "sites": [["Yb", "4c", 0, 0.0685, 0.25], ["Pt", "4c", 0, 0.7816, 0.25], ["In", "8f", 0, 0.3582, 0.0513]], "relaxed_in": "r²SCAN", "starting_structure": "a calculated one from the Materials Project"}, "values": {"plasma_frequency_eV": 4.05, "rms_fermi_velocity_1e5_m_per_s": 4.43, "resistivity_times_mean_free_path_1e-16_ohm_m2": 14.2, "lowest_plasma_frequency_eV": 3.68, "highest_plasma_frequency_eV": 4.4, "resistivity_times_mean_free_path_along_best_axis_1e-16_ohm_m2": 12.6, "resistivity_times_mean_free_path_along_worst_axis_1e-16_ohm_m2": 16.9}, "ground_state": {"method": "r²SCAN", "program": "dft", "energy_above_hull_meV_per_atom": 0, "magnetic_order": "none"}, "notes_on_the_results": {"notes": ["The plasma frequency is 4.40 eV along c, 4.04 along a and 3.68 along b, with a root mean square of 4.05. On their own k-mesh, these sums have 0.71 states per eV and atom at the Fermi level.", "The resistivity times λ is 12.6 × 10⁻¹⁶ Ω m² along c, 13.9 along a and 16.9 along b, with a harmonic mean of 14.2.", "The remaining notes are on the crystal's structure and ground state.", "Spin–orbit coupling takes the ground state's density of states at the Fermi level from 0.75 to 1.59 per eV per atom. So large a change may come from a sharp peak, and is then unreliable."]}, "run_times": {"this_property": ["r²SCAN single point with band energies (8 atoms, 240 k-points, bands at 90 k-points): 38 s on 4 vCPUs (AMD EPYC).", "r²SCAN single point with band energies, 11 runs (8 atoms, 240 k-points): from 17 s (bands at 228 k-points) to 81 s (bands at 1,256 k-points) on 16 vCPUs (AMD EPYC), summing to 6.4 min.", "BoltzTraP2, band interpolation and Boltzmann transport, 4 runs (8 atoms, 18 bands): from 10 s (90 irreducible k-points) to 19 s (1,400 irreducible k-points) on 4 vCPUs (AMD EPYC), summing to 56 s.", "BoltzTraP2, band interpolation and Boltzmann transport (8 atoms, 18 bands, 3,770 irreducible k-points): 67 s on 32 vCPUs (AMD EPYC).", "Together these used 2.4 vCPU-hours."]}}